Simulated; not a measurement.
{"formula": "ZnSnN2", "space_group": "I-42d", "property": "point defect", "of": {"defect": "Sb on Sn's site"}, "method": {"name": "DD-RSH-CAM supercell at one k-point, with the atoms held where r²SCAN left them after a search in PBEsol, and corrected for its size", "program": "VASP 6.6.1, with our DFT code for the band gap and the permittivities, and pydefect 0.10.1 for the correction", "known_error": "Seventeen donors' levels were 0.19 eV from measured ones on average, but the six deeper than 0.1 eV were 0.4 off and the worst 1.7."}, "notes": ["Those differ slightly, which adds to the error of any difference between the runs, and can by itself fail a check.", "Charges from +1 to −1 were calculated, in a supercell of 64 atoms whose images lie 9.5 Å apart. There, at one mean-value k-point, away from Γ, VASP relaxed nine defect structures with PBEsol, and then, with r²SCAN, the best at each charge that the defect held. A relaxation stops, often at its first step in the second functional, once it is predicted to gain under 4 meV more in the first or 8 meV in the second, and that gain is counted. One that runs out of steps may have up to 50 meV left. The size correction (after Kumagai and Oba) uses a static permittivity of 12.5 to 12.8 by axis, from our DFT code's perturbation theory with r²SCAN. That functional gives this crystal a direct gap of only 0.39 eV, so the permittivity is a rough one, from a coarse k-mesh that avoids the points of high symmetry.", "Only the nearest neighbours are listed, so longer bonds may be left out.", "A shallow level's depth isn't the hybrid's own, since the model takes its mass and permittivity from the study in r²SCAN."], "caution": "Some of these results are doubtful; see the notes after them.", "structure": {"cell": {"a": 4.745, "c": 9.575}, "sites": [["Zn", "4a", 0, 0, 0], ["Sn", "4b", 0, 0, 0.5], ["N", "8d", 0.2468, 0.25, 0.125]], "relaxed_in": "r²SCAN", "starting_structure": "a calculated one from the Open Quantum Materials Database"}, "values": {"host_band_gap_eV": 1.25, "stable_charges": [1, 0], "transition_levels": [{"charges": "+1/0", "above_valence_band_eV": 1.25, "below_conduction_band_eV": 0.0, "kind": "shallow donor"}]}, "ground_state": {"method": "r²SCAN", "program": "our DFT code", "energy_above_hull_meV_per_atom": 8, "magnetic_order": "none"}, "notes_on_the_results": {"notes": ["VASP then ran DD-RSH-CAM on two of the defect's structures and on the perfect cell, with the atoms held. Those are the states that were stable in r²SCAN or might become so, and the hybrid hasn't tested any other charge. The valence-band top is the perfect cell's highest level, moved by r²SCAN's step from its k-point to the true top, and the gap of 1.3 eV is DD-RSH-CAM's by our DFT code. These values leave out spin–orbit coupling, which hardly changes the ground state's gap. DD-RSH-CAM's share of exact exchange falls from 100% at short range to 12% at long range, which is the inverse of the crystal's electronic permittivity, and is half way between at 0.4 Å.", "As the Fermi level rises through the gap, the defect's charge goes from +1 to 0. (+1/0) is shallow: no deeper state of its electron was found, and a hydrogen-like model with a calculated band mass of 0.087 free-electron masses binds it by under 0.01 eV. No negative state was found to be stable in the gap.", "Counting from the valence-band top, the study from r²SCAN's energies, in HSE06's gap of 1.2 eV, has (+1/0) shallow, under 0.01 eV from the conduction-band bottom by a hydrogen-like model.", "At a charge of +1, it has 4 N at 2.02 Å, where Sn had 4 N at 2.07 Å.", "In DD-RSH-CAM some of the charge is in a band at a charge of 0, so that state is left out.", "At a charge of −1 the extra electrons spread widely from each of the search's usual starting structures that settled in PBEsol, whose conduction band lies too low. So three distorted starting structures were relaxed again at a k-point where that band lies 0.93 eV higher. None gave a settled structure with those electrons localised in the gap. A DX centre isn't ruled out.", "These further numbers aren't settled. A state at a charge of 0 isn't counted, since some of the charge is in a band. If it is counted, then by DD-RSH-CAM's own states, at +1 and 0, (+1/0) lies 0.87 eV inside the conduction band. The energy of so spread an electron depends on the cell. At its one k-point, the perfect crystal's lowest empty level lies 1.34 eV above the conduction-band bottom, and the electron gains up to 0.23 eV by exchange with itself.", "The remaining notes are on the crystal's structure and ground state.", "The crystal lies 8 meV per atom above another structure of this formula, one from the Materials Project in space group Pna2_1.", "In r²SCAN, a gap as narrow as this crystal's is often half the real one, or less."]}, "run_times": {"this_property": ["Our DFT code, r²SCAN DFPT permittivity and Born charges with their ground state (8 atoms, 400 k-points, further k-points of its own for the field's response): 20 s on 16 vCPUs (AMD EPYC).", "Our DFT code, RPA@r²SCAN dielectric matrix at one q-point with its ground state (8 atoms, 9 k-points, 968 empty bands, 150 eV screening cutoff): 12 s on 16 vCPUs (AMD EPYC).", "Our DFT code, DD-RSH-CAM single point (8 atoms, 147 k-points): 11 min on 16 vCPUs (AMD EPYC).", "Our DFT code, r²SCAN single point (8 atoms, 75 k-points): 5 s on 4 vCPUs (AMD EPYC).", "Our DFT code, HSE06 single point (8 atoms, 147 k-points): 7.5 min on 16 vCPUs (AMD EPYC).", "Our DFT code, r²SCAN single point with band energies (8 atoms, 6×6×6 k-mesh, bands at 4 k-points): 9 s on 4 vCPUs (AMD EPYC).", "Our DFT code, r²SCAN DFPT permittivity and Born charges with their ground state (8 atoms, 75 k-points): 3.1 min on 4 vCPUs (AMD EPYC).", "Our DFT code, r²SCAN DFPT Γ-point phonons with their ground state (8 atoms, 75 k-points): 10 min on 4 vCPUs (AMD EPYC).", "pydefect, finite-size charge corrections, 9 runs: 2 to 3 s each on 4 vCPUs, summing to 19 s.", "Its runs, timed or not, include those on the perfect crystal, and the semilocal search for the defect's structures."]}}